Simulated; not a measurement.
{"formula": "Sr6La2Al5Ta3O24", "space_group": "R-3m", "property": "band gap under pressure", "method": {"name": "r²SCAN, from cells of slightly less and more volume with the shape and atoms relaxed, at 0 K", "program": "dft", "known_error": "In our tests of r²SCAN on nine mostly stiff crystals without moments, the gap's dE/d ln V was on average 1.0 eV from the measured one and its dE/dP 7 meV per GPa, though a soft crystal's error per GPa can be many times that."}, "notes": ["The slopes leave out spin–orbit coupling, which can change them.", "The remaining notes are on the crystal's structure and ground state.", "In a wide-gap oxide of Ti, V, Nb, Ta, Mo or W, the gap in r²SCAN is typically 0 to 15% below the measured edge of absorption, by our tests."], "caution": "Some of these results are doubtful; see the notes after them.", "structure": {"cell": {"a": 5.466, "c": 53.711}, "sites": [["Sr", "6c", 0, 0, 0.06], ["Sr", "6c", 0, 0, 0.1877], ["Sr", "6c", 0, 0, 0.437], ["La", "6c", 0, 0, 0.3145], ["Al", "3a", 0, 0, 0], ["Al", "6c", 0, 0, 0.1246], ["Al", "6c", 0, 0, 0.3737], ["Ta", "3b", 0, 0, 0.5], ["Ta", "6c", 0, 0, 0.2504], ["O", "18h", 0.1636, 0.8364, 0.1453], ["O", "18h", 0.1645, 0.8355, 0.6467], ["O", "18h", 0.1637, 0.8363, 0.8959], ["O", "18h", 0.1647, 0.8353, 0.3944]], "relaxed_in": "r²SCAN", "starting_structure": "a calculated one from the Materials Project"}, "values": {"gap_slope_with_pressure_meV_per_GPa": 6.7, "gap_slope_with_log_volume_eV": -1.29, "least_direct_gap_slope_with_log_volume_eV": null, "hydrostatic_bulk_modulus_GPa": 192}, "ground_state": {"method": "r²SCAN", "program": "dft", "energy_above_hull_meV_per_atom": 9, "band_gap_eV": 4.04, "band_gap_with_spin_orbit_eV": 3.94, "magnetic_order": "none"}, "notes_on_the_results": {"notes": ["With 2% less and more volume (steps of 0.02 in ln V), and the shape and atoms relaxed, the pressure changes by +4.01 and −3.68 GPa, which is a bulk modulus of 192 GPa. Each 1% of volume changes a by 0.34% and c by 0.33%.", "The r²SCAN gap changes by +26 meV when squeezed and by −26 meV when stretched, so dE/d ln V is −1.29 eV and dE/dP is 6.7 meV per GPa.", "The least direct gap is given no slope, since the cell folds the bands of a smaller one.", "Its elastic constants didn't settle whether the structure is mechanically stable, and these results are for it with its symmetry kept."]}, "run_times": {"this_property": ["r²SCAN relaxation in a fixed cell, 5 runs (40 atoms, 100 k-points): from 14 s (2 steps) to 33 s (4 steps) on 16 vCPUs (AMD EPYC), summing to 1.9 min.", "r²SCAN single point with band energies, 3 runs (40 atoms, bands at 16 k-points): from 11 s (25 k-points) to 11 s (16 k-points) on 16 vCPUs (AMD EPYC), summing to 33 s.", "Together these used 39 vCPU-minutes."]}}